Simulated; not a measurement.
{"material": "HfO2 with Gd on 3.12% of the cation sites and Ta on 3.12% of the cation sites, stress-free", "series": ["Fluorite oxides with 1 Gd on cation sites and 1 Ta on cation sites, in a cell of 32 formula units, stress-free: the host changes", "HfO2 with 1 X on cation sites and 1 Ta on cation sites, in a cell of 32 formula units, stress-free: the element X changes", "HfO2 with n Gd on cation sites and n Ta on cation sites, in a cell of 32 formula units, stress-free: the number n changes"], "method": "Plane-wave PAW DFT in our DFT code, with static nuclei, in a neutral periodic cell of 32 formula units, Hf30GdTaO64. Structures were searched with the learned potential PET-MAD, which also proposed the steps, and relaxed on r²SCAN+rVV10's forces at the k-point (¼, ¼, ¼). Values in r²SCAN, PBEsol and LDA are each relaxed again in that functional, on its own lattice, and HSE06's are single points on the r²SCAN+rVV10 structures. Energies, gaps and charges are taken on four k-points that include Γ, after a search for lower electronic states, which also tries spin in the main method, and in the others if the gap is narrow. A gap is between the last filled and the first empty level there, a defect's included. The smooth cutoff is centred at 570 eV, or 510 eV in HSE06. The cell's edges are free and its angles held. The polar phase's long axis is a, its polar and spacer layers alternate along b, and its polar axis is c. Space groups are those of the pure oxides. The starting state was tested for a plateau by relaxing its atoms further, towards 0.001 eV/Å, and then its cell if they moved, and any fall of over 0.5 meV per formula unit was kept. The reversed states and any minimum on a route weren't tested so. The cations are in one fixed quasi-random arrangement. The 4f shell of Gd is held in the core. Coordinations are Hoppe's effective ones, with their weighted bond lengths. The dopants' and vacancies' sites aren't searched again in the reversed state, so it can differ in energy. Uniform reversal is a climbing elastic band on which the rows of anions along c are held in step, as is the ions' net shift along a and b. The atoms are otherwise free. A barrier is its top over the starting state. That top wasn't tested for a second unstable direction, so a lower way may lie beside it. The polarisation is half the charge that a reversal moves along c, by Berry phases. Those phases, and the images' and the reversed state's energies, are at (¼, ¼, ¼). The steepest slope is the field along c at which the band's own path would run downhill throughout. Nothing is relaxed in a field, so it only estimates the intrinsic coercive field. Real films switch by nuclei and moving walls, at lower fields. The free path holds no atoms, and its barrier depends on the cell's size. It was searched with PET-MAD, on which its way between the saddles rests. The other methods have only the saddle that is highest in the main one.", "known_errors": ["The checks against measurements give mean differences, for r²SCAN+rVV10 unless another method is named. Our marks were set beforehand. A value's is in brackets, and changes between compositions or stresses have to be within 50% of their size, with 80% going the right way.", "The polarisation by the tetragonal route, against spontaneous ones inferred from Y-doped HfO2 films: 12% off on 3 values (mark 20%). This met our marks.", "That polarisation, against √3 times the remanent one of (111) HfO2 films with Ce, Y or Zr: 2.1 times as large on 5 values (mark 20%); the changes are 46% off; 2 of 2 go the right way. This missed our marks. A remanent value counts only the part of a film that is polar and switches.", "The steepest slope of a uniform reversal's energy against its polarisation, on the route where it's least, against the coercive fields along c of (111) HfO2 films with Ce, Y or Zr: 7.7 times as large on 5 values (mark 50%). This missed our marks. Films switch by nuclei and moving walls.", "Barriers have no measured values. Other dopants weren't checked, nor the effects of vacancies or strain.", "VASP's r²SCAN+rVV10 differs by 4% on 22 barriers (of 74 meV per formula unit on average).", "In undoped crystals, on 24 barriers (of 106 meV per formula unit on average), the differences from the RPA are 5% for r²SCAN+rVV10, 7% for r²SCAN, 5% for PBEsol, 9% for LDA and 12% for HSE06.", "The free path is searched twice, the second time harder, and the lower sound one is kept. ", "Our DFT code warns that the Berry phases' mesh is coarse, but 2×2×4 k-points changed 15 polarisations by 0.3% at most.", "Another quasi-random arrangement of the dopants changed 48 uniform barriers by 11% on average, and 37 meV per formula unit at most."], "starting_state": {"r²SCAN+rVV10": {"a_b_c_A": [5.239, 5.027, 5.052], "volume_per_cation_site_A3": 33.26, "by_element": {"Gd": {"coordination": 6.8, "bond_A": 2.283, "bader_charge_e": 2.21}, "Hf": {"coordination": 6.8, "bond_A": 2.132, "bader_charge_e": 2.73}, "Ta": {"coordination": 6.6, "bond_A": 2.047, "bader_charge_e": 3.04}, "O": {"coordination": 3.4, "bond_A": 2.13, "bader_charge_e": -1.36}}, "mean_anion_shifts_from_fluorite_A": {"tetragonal_along_a": 0.352, "polar_along_c": 0.286, "antipolar_along_c": 0.285}}, "gap_eV": {"r²SCAN+rVV10": 4.21, "HSE06": 5.36}}, "uniform_reversal": {"by the tetragonal structure": {"motion": "The threefold oxygens go back through their fluorite sites, and the same layers end polar.", "barrier_meV_per_formula_unit": {"r²SCAN+rVV10": 77.3, "r²SCAN": 76.5, "PBEsol": 72.2, "LDA": 71.3, "HSE06": 71.1}, "polarisation_uC_per_cm2": {"r²SCAN+rVV10": 53.8, "r²SCAN": 51.6, "PBEsol": 54.0, "LDA": 56.5}, "steepest_slope_as_a_field_there_and_back_MV_per_cm": {"r²SCAN+rVV10": [17.7, 17.8], "r²SCAN": [19.9, 16.2], "PBEsol": [16.6, 16.8], "LDA": [17.7, 17.8]}, "reversed_state's_energy_meV_per_formula_unit": {"r²SCAN+rVV10": -2.2, "r²SCAN": -2.1, "PBEsol": -1.9, "LDA": -2.0}, "r²SCAN+rVV10": {"tetragonal_minimum": "yes", "anions'_mean_travel_against_the_cations_A": 0.573, "effective_charge_of_an_anion_over_that_travel_e": -1.95, "images": {"charge_switched_uC_per_cm2": [0.0, 7.2, 14.2, 21.6, 28.7, 34.7, 52.6, 71.4, 78.4, 85.7, 93.0, 100.3, 107.5], "energy_meV_per_formula_unit": [0.0, 9.9, 33.4, 59.1, 74.1, 77.2, 71.3, 77.1, 73.3, 57.7, 31.9, 8.0, -2.2], "largest_force_left_eV_per_A": 0.07}}, "top": {"r²SCAN+rVV10": {"a_b_c_A": [5.212, 5.06, 5.064], "volume_per_cation_site_A3": 33.38, "by_element": {"Gd": {"coordination": 7.5, "bond_A": 2.317, "bader_charge_e": 2.22}, "Hf": {"coordination": 6.3, "bond_A": 2.125, "bader_charge_e": 2.74}, "Ta": {"coordination": 4.9, "bond_A": 1.96, "bader_charge_e": 3.01}, "O": {"coordination": 3.1, "bond_A": 2.123, "bader_charge_e": -1.36}}, "mean_anion_shifts_from_fluorite_A": {"tetragonal_along_a": 0.293, "polar_along_c": 0.093, "antipolar_along_c": 0.061}}, "gap_eV": {"r²SCAN+rVV10": 4.53, "HSE06": 5.68}}}, "with the layers changing roles": {"motion": "The spacer layers turn polar as the polar ones turn into spacers. Halfway is the Pbcn structure, or the tetragonal one where the antipolar shift vanishes.", "barrier_meV_per_formula_unit": {"r²SCAN+rVV10": 84.9, "r²SCAN": 57.6, "PBEsol": 82.6, "LDA": 127.8, "HSE06": 44.3}, "HSE06_along_the_band": {"about": "The r²SCAN+rVV10 top is image 8, where the start is 0. HSE06 was run on each inner image whose r²SCAN+rVV10 energy over the start is positive and exceeds 80% of HSE06's at that top, and its highest counts as its top. Its own path wasn't relaxed.", "energy_by_image_meV_per_formula_unit": {"2": 28.6, "3": 40.9, "4": 36.1, "5": 13.1, "6": -6.6, "7": 15.1, "8": 40.5, "9": 44.3, "10": 30.0}}, "another_way": "In r²SCAN+rVV10 this band keeps an antipolar shift halfway, as the Pbcn structure does. A second band to the same state, begun by the tetragonal structure, has a barrier of 78.2 meV per formula unit. So this route's other values aren't for the lowest way to that state.", "polarisation_uC_per_cm2": {"r²SCAN+rVV10": 53.8, "r²SCAN": 51.7, "PBEsol": 54.0, "LDA": 56.5}, "steepest_slope_as_a_field_there_and_back_MV_per_cm": {"r²SCAN+rVV10": [15.5, 16.2], "r²SCAN": [17.4, 15.2], "PBEsol": [15.1, 15.7], "LDA": [20.1, 20.7]}, "reversed_state's_energy_meV_per_formula_unit": {"r²SCAN+rVV10": 0.2, "r²SCAN": 0.4, "PBEsol": 0.2, "LDA": 0.1}, "antipolar_shift_near_halfway_A": {"r²SCAN+rVV10": 0.4, "r²SCAN": 0.4, "PBEsol": 0.4, "LDA": 0.39}, "r²SCAN+rVV10": {"anions'_mean_travel_against_the_cations_A": 0.573, "effective_charge_of_an_anion_over_that_travel_e": -1.95, "images": {"charge_switched_uC_per_cm2": [0.0, 9.6, 20.3, 30.1, 39.4, 48.1, 53.8, 59.4, 68.6, 77.5, 87.2, 97.8, 107.6], "energy_meV_per_formula_unit": [0.0, 14.9, 48.7, 73.5, 82.4, 73.3, 63.5, 74.5, 84.9, 75.8, 49.4, 15.1, 0.2], "largest_force_left_eV_per_A": 0.06}}, "top": {"r²SCAN+rVV10": {"a_b_c_A": [5.516, 5.002, 5.126], "volume_per_cation_site_A3": 35.36, "by_element": {"Gd": {"coordination": 6.4, "bond_A": 2.283, "bader_charge_e": 2.22}, "Hf": {"coordination": 5.8, "bond_A": 2.087, "bader_charge_e": 2.74}, "Ta": {"coordination": 5.7, "bond_A": 1.986, "bader_charge_e": 3.05}, "O": {"coordination": 2.9, "bond_A": 2.086, "bader_charge_e": -1.36}}, "mean_anion_shifts_from_fluorite_A": {"tetragonal_along_a": 0.482, "polar_along_c": -0.091, "antipolar_along_c": 0.315}}, "gap_eV": {"r²SCAN+rVV10": 4.67, "HSE06": 5.82}}}, "across the cation planes": {"motion": "The threefold oxygens go on through a plane of cations, by the Pbcm structure. That moves charge the opposite way to the other two routes.", "barrier_meV_per_formula_unit": {"r²SCAN+rVV10": 163.0, "r²SCAN": 176.7, "PBEsol": 163.1, "LDA": 158.7, "HSE06": 193.5}, "polarisation_uC_per_cm2": {"r²SCAN+rVV10": 67.9, "r²SCAN": 69.3, "PBEsol": 67.7, "LDA": 67.3}, "steepest_slope_as_a_field_there_and_back_MV_per_cm": {"r²SCAN+rVV10": [18.0, 18.7], "r²SCAN": [19.1, 19.6], "PBEsol": [19.6, 20.5], "LDA": [19.5, 20.9]}, "reversed_state's_energy_meV_per_formula_unit": {"r²SCAN+rVV10": 0.3, "r²SCAN": 0.4, "PBEsol": 0.3, "LDA": 0.1}, "r²SCAN+rVV10": {"anions'_mean_travel_against_the_cations_A": 0.69, "effective_charge_of_an_anion_over_that_travel_e": -2.04, "images": {"charge_switched_uC_per_cm2": [0.0, 8.0, 18.8, 33.0, 49.8, 69.2, 87.6, 103.4, 117.0, 127.8, 135.8], "energy_meV_per_formula_unit": [0.0, 10.5, 44.5, 97.2, 144.7, 162.8, 144.8, 97.6, 45.3, 11.0, 0.3], "largest_force_left_eV_per_A": 0.04}}, "top": {"r²SCAN+rVV10": {"a_b_c_A": [5.257, 4.972, 4.967], "volume_per_cation_site_A3": 32.46, "by_element": {"Gd": {"coordination": 6.8, "bond_A": 2.299, "bader_charge_e": 2.19}, "Hf": {"coordination": 6.3, "bond_A": 2.118, "bader_charge_e": 2.72}, "Ta": {"coordination": 5.8, "bond_A": 2.008, "bader_charge_e": 3.02}, "O": {"coordination": 3.1, "bond_A": 2.106, "bader_charge_e": -1.36}}, "mean_anion_shifts_from_fluorite_A": {"tetragonal_along_a": 0.375, "polar_along_c": 0.627, "antipolar_along_c": 0.625}}, "gap_eV": {"r²SCAN+rVV10": 4.29, "HSE06": 5.39}}}}, "easiest_uniform_route": {"r²SCAN+rVV10": "by the tetragonal structure or with the layers changing roles (within 2 meV)", "r²SCAN": "with the layers changing roles", "note": "r²SCAN+rVV10 counts the second band with the layers changing roles. The other methods have only the first bands."}, "lowest_free_path_found": {"search": "PET-MAD relaxed 14 paths, towards 3 reversed states. The one that was kept, by its r²SCAN+rVV10 top, began as the route across the cation planes, taken by single rows of oxygen. It has 4 high summits in PET-MAD, of which r²SCAN+rVV10 refined 1. No path began from the second, lower band with the layers changing roles, which might have led to a lower one.", "barrier_meV_per_formula_unit": {"r²SCAN+rVV10": 58.6, "r²SCAN": 62.7, "PBEsol": 57.6, "LDA": 57.7}, "PET-MAD": {"deepest_well_on_the_way_under_both_polar_states_meV_per_formula_unit": 12}, "r²SCAN+rVV10": {"barrier_eV_per_cell": 1.88, "barrier_over_the_lowest_uniform_one": 0.76, "rows_of_oxygen_at_the_top": {"under a fifth of the way": 5, "on their way": 3, "over four fifths of the way": 0}}, "top": {"r²SCAN+rVV10": {"a_b_c_A": [5.231, 4.999, 5.052], "volume_per_cation_site_A3": 33.03, "by_element": {"Gd": {"coordination": 6.9, "bond_A": 2.284, "bader_charge_e": 2.21}, "Hf": {"coordination": 6.7, "bond_A": 2.129, "bader_charge_e": 2.73}, "Ta": {"coordination": 6.5, "bond_A": 2.042, "bader_charge_e": 3.03}, "O": {"bond_A": 2.125, "bader_charge_e": -1.36}}, "mean_anion_shifts_from_fluorite_A": {"tetragonal_along_a": 0.349, "polar_along_c": 0.452, "antipolar_along_c": 0.454}}, "gap_eV": {"r²SCAN+rVV10": 4.25, "HSE06": 5.38}}}, "changes": {"from": "HfO2, stress-free", "the barrier to uniform reversal by the tetragonal structure, in meV per formula unit": {"r²SCAN+rVV10": -8.3, "r²SCAN": -8.1, "PBEsol": -7.6, "LDA": -7.6, "HSE06": -9.1, "methods_agree_on_the_sign": "yes"}, "the barrier to uniform reversal with the layers changing roles, in meV per formula unit": {"r²SCAN+rVV10": -7.9, "r²SCAN": -7.9, "PBEsol": -7.7, "LDA": -6.8, "HSE06": -7.7, "methods_agree_on_the_sign": "yes"}, "the barrier to uniform reversal across the cation planes, in meV per formula unit": {"r²SCAN+rVV10": -4.7, "r²SCAN": -5.3, "PBEsol": -7.4, "LDA": -7.5, "HSE06": -6.6, "methods_agree_on_the_sign": "yes"}, "the barrier on the lowest free path found, in meV per formula unit": {"r²SCAN+rVV10": -2.3, "PBEsol": -2.4, "LDA": -2.0, "methods_agree_on_the_sign": "too close to tell"}, "the polarisation that reverses by the tetragonal structure, in μC/cm²": {"r²SCAN+rVV10": -0.1, "r²SCAN": -0.6, "PBEsol": -0.4, "LDA": -0.4, "methods_agree_on_the_sign": "too close to tell"}, "the polarisation that reverses across the cation planes, in μC/cm²": {"r²SCAN+rVV10": -0.3, "r²SCAN": 0.0, "PBEsol": 0.0, "LDA": -0.1, "methods_agree_on_the_sign": "too close to tell"}}, "r²SCAN+rVV10_structure_at_the_top_by_the_tetragonal_structure": {"cell_A": [[10.424, 0.0, 0.0], [0.0, 10.119, 0.0], [0.0, 0.0, 10.127]], "fractional_positions": {"Gd": "0.0026 0.9996 0.0149", "Hf": "0.0045 0.0031 0.5141; 0.9893 0.2478 0.2648; 0.9961 0.2485 0.7644; 0.9999 0.5008 0.0179; 0.0001 0.5047 0.5209; 0.9976 0.7497 0.2671; 0.0047 0.7506 0.7682; 0.2441 0.0031 0.2606; 0.2456 0.0015 0.7595; 0.2567 0.2417 0.0059; 0.2567 0.2448 0.5107; 0.2463 0.4949 0.7631; 0.2584 0.7479 0.0133; 0.2539 0.7457 0.5111; 0.5040 0.0004 0.0127; 0.5058 0.9975 0.5111; 0.4994 0.2457 0.2625; 0.4988 0.2447 0.7609; 0.5073 0.5035 0.0066; 0.5079 0.4956 0.5108; 0.4966 0.7482 0.2577; 0.4909 0.7457 0.7569; 0.7453 0.0045 0.2614; 0.7474 0.9988 0.7647; 0.7540 0.2485 0.0123; 0.7578 0.2491 0.5175; 0.7433 0.5064 0.2636; 0.7460 0.5069 0.7641; 0.7545 0.7525 0.0123; 0.7547 0.7537 0.5160", "Ta": "0.2424 0.4947 0.2617", "O": "0.1476 0.1375 0.1445; 0.1012 0.1392 0.3923; 0.1508 0.1276 0.6355; 0.1155 0.1410 0.8835; 0.0859 0.3928 0.1683; 0.1654 0.3963 0.4058; 0.0952 0.3826 0.6535; 0.1592 0.3925 0.9122; 0.1580 0.6241 0.1518; 0.0962 0.6389 0.4032; 0.1513 0.6305 0.6492; 0.0987 0.6367 0.9058; 0.1083 0.8713 0.1598; 0.1619 0.8941 0.4102; 0.0937 0.8847 0.6531; 0.1603 0.8784 0.8949; 0.3960 0.1281 0.1365; 0.3537 0.1146 0.3901; 0.4000 0.1185 0.6380; 0.3572 0.1121 0.8890; 0.3328 0.3745 0.1524; 0.4076 0.3634 0.3984; 0.3458 0.3649 0.6496; 0.4073 0.3619 0.9012; 0.4017 0.6258 0.1283; 0.3405 0.6154 0.3745; 0.3990 0.6203 0.6259; 0.3515 0.6181 0.8811; 0.3508 0.8743 0.1502; 0.4098 0.8557 0.4062; 0.3439 0.8642 0.6528; 0.4094 0.8586 0.9051; 0.6435 0.1312 0.1399; 0.6017 0.1273 0.3889; 0.6498 0.1279 0.6404; 0.6021 0.1334 0.8920; 0.5860 0.3869 0.1521; 0.6595 0.3799 0.4006; 0.5960 0.3809 0.6506; 0.6581 0.3871 0.9022; 0.6493 0.6306 0.1363; 0.5950 0.6250 0.3839; 0.6486 0.6280 0.6357; 0.6020 0.6335 0.8845; 0.5976 0.8838 0.1518; 0.6573 0.8821 0.4004; 0.5957 0.8799 0.6509; 0.6540 0.8893 0.9052; 0.8849 0.1284 0.1474; 0.8506 0.1167 0.3950; 0.9013 0.1261 0.6393; 0.8496 0.1234 0.8850; 0.8383 0.3721 0.1516; 0.9119 0.3635 0.4092; 0.8452 0.3723 0.6539; 0.9112 0.3599 0.9082; 0.9012 0.6206 0.1514; 0.8463 0.6147 0.4019; 0.8995 0.6238 0.6521; 0.8484 0.6078 0.9052; 0.8465 0.8678 0.1519; 0.9088 0.8656 0.4014; 0.8468 0.8764 0.6426; 0.8927 0.8576 0.8897"}}, "run_times": ["tighter r²SCAN+rVV10 relaxations of the phases in our DFT code, 15 runs (96 atoms): 61 to 946 s each on 8 vCPUs (AMD EPYC, Intel Xeon).", "one route's r²SCAN+rVV10 relaxations and elastic bands in our DFT code, with starts and steps from PET-MAD, 4 runs (96 atoms): 886 to 1,569 s each on 8 vCPUs (AMD EPYC).", "a search for paths with PET-MAD, and its r²SCAN+rVV10 saddles in our DFT code, 2 runs (96 atoms): 1,242 to 2,302 s each on 16 vCPUs (AMD EPYC).", "r²SCAN+rVV10 single points in our DFT code, with a search for lower electronic states and Bader charges (96 atoms): 1,142 s on 16 vCPUs (AMD EPYC).", "the phases, bands and saddle relaxed again in r²SCAN, in our DFT code, with steps from PET-MAD (96 atoms): 2,912 s on 8 vCPUs (AMD EPYC).", "tighter r²SCAN relaxations of the phases in our DFT code (96 atoms): 260 s on 8 vCPUs (AMD EPYC).", "r²SCAN single points in our DFT code, with a search for lower electronic states (96 atoms): 625 s on 16 vCPUs (AMD EPYC).", "the phases, bands and saddle relaxed again in PBEsol, in our DFT code, with steps from PET-MAD (96 atoms): 1,795 s on 8 vCPUs (AMD EPYC).", "tighter PBEsol relaxations of the phases in our DFT code (96 atoms): 824 s on 8 vCPUs (Intel Xeon).", "PBEsol single points in our DFT code, with a search for lower electronic states (96 atoms): 630 s on 16 vCPUs (Intel Xeon).", "the phases, bands and saddle relaxed again in LDA, in our DFT code, with steps from PET-MAD (96 atoms): 2,113 s on 8 vCPUs (AMD EPYC).", "tighter LDA relaxations of the phases in our DFT code (96 atoms): 249 s on 8 vCPUs (AMD EPYC).", "LDA single points in our DFT code, with a search for lower electronic states (96 atoms): 380 s on 16 vCPUs (AMD EPYC).", "HSE06 single points in our DFT code, with a search for lower electronic states (96 atoms): 99 s on one H200.", "r²SCAN+rVV10 single points in our DFT code, with a search for lower electronic states and Berry phases (96 atoms): 1,739 s on 16 vCPUs (AMD EPYC).", "r²SCAN single points in our DFT code, with a search for lower electronic states and Berry phases (96 atoms): 1,663 s on 16 vCPUs (AMD EPYC).", "PBEsol single points in our DFT code, with a search for lower electronic states and Berry phases (96 atoms): 994 s on 16 vCPUs (AMD EPYC).", "LDA single points in our DFT code, with a search for lower electronic states and Berry phases (96 atoms): 1,096 s on 16 vCPUs (AMD EPYC).", "r²SCAN+rVV10 single points in our DFT code, with a search for lower electronic states, 3 runs (96 atoms): 226 to 246 s each on 16 vCPUs (AMD EPYC, Intel Xeon).", "HSE06 single points in our DFT code, with a search for lower electronic states (96 atoms): 117 s on one H100."]}